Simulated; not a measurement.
{"material": "amorphous SiO₂/largely crystalline HfO₂ with an oxide layer of 75% Y and 25% Sr", "family": "dipole layers between amorphous silica and largely crystalline hafnia", "design": {"dopant": "Sr", "codopant": "Y", "share": 75}, "added_cations_1e14_per_cm2": {"Sr": 1.81, "Y": 5.44}, "method": "Learned potentials made this structure. NEP89 quenched the two films, and PET-MAD relaxed them, and then, with every mass set to 25 u, melted the middle of the stack at 5000 K, held it at 3200 K for 4.5 ps, cooled it to 1400 K in 9 ps and then to 100 K, and relaxed it. r²SCAN at 500 eV (PAW, Γ point, dipole correction) then relaxed it for up to 12 steps, towards 0.12 eV/Å. Atoms tagged 0 stayed where the potentials put them, and those tagged 2 moved as one body. The undoped stacks' and crystalline oxides' values were calculated beforehand in the DFT code, with the same PAW files. A threshold shift is the vacuum step of a blank, which is the same stack with a layer of HfO₂, less this stack's.", "check_against_measurements": "This method missed its check: for six elements, differences between mean shifts were 0.32 V off, where 0.25 was allowed and predicting no change gives 0.44. That supports a large change's direction, and not its size. The other quantities are unchecked. Measured with Sr alone, in other stacks: the most negative of five caps of unknown dose (Kirsch et al., Applied Physics Letters, 2008), whose shifts were 0.25 to 0.6 V in size (Sivasubramani et al., VLSI Symposium 2007). Measured with Y alone, in other stacks: −0.14 V for 0.1 nm of its oxide, and −0.22 V for 0.7 nm (Zheng et al., IEEE Transactions on Electron Devices, 2022).", "limits": "There is no silicon channel, gate metal or fixed charge, and the layer was put at the interface by hand. The potentials have no explicit long-range electrostatics. PET-MAD's energies favour large dipoles more than r²SCAN's do, so it probably exaggerates differences between layers. The slab's free faces can set its gap. The melt's height is fixed by an assumed volume for each oxide, which the added thickness mostly repeats.", "note": "This is one small glass. Its step scatters from glass to glass by 0.6 to 1.2 V, depending on the layer, so only the mean of many is a prediction. A state's shares are as the DFT code divides it among the atoms, and another division would give other shares.", "zero_of_the_shifts": "The blank only adds HfO₂ to HfO₂, which should shift nothing, yet its vacuum step lies 0.26 ± 0.05 V from that of the stack with no layer, for an unknown cause. So the zero of these shifts is unsure by about that much, and those from the blank were mostly more negative than the measured ones.", "threshold_shift_of_all_cells_V": {"mean": -0.587, "standard_error": 0.08, "cells": 128, "mean_from_the_stack_with_no_layer": -0.322}, "r2SCAN": {"vacuum_step_hafnia_less_silica_eV": -0.03, "slab_gap_eV": 4.021, "highest_filled_state_shares": {"O": 0.96, "Si": 0.0, "Hf": 0.04, "Y": 0.0, "Sr": 0.0}, "lowest_empty_state_shares": {"O": 0.66, "Si": 0.2, "Hf": 0.03, "Y": 0.1, "Sr": 0.02}, "threshold_shift_V": -1.322, "largest_force_left_eV_per_angstrom": 0.089, "dopants": {"Sr": {"effective_coordination_number": 4.75, "oxygen_bond_angstrom": 2.57, "share_of_its_oxygens_on_Si": 0.58, "share_of_its_oxygens_on_Hf": 0.42}, "Y": {"effective_coordination_number": 5.26, "oxygen_bond_angstrom": 2.236, "share_of_its_oxygens_on_Si": 0.25, "share_of_its_oxygens_on_Hf": 0.71}}, "Si_O_Si_bridges": 44, "oxygens_on_one_Si": 8, "O_O_bonds": 0}, "structure_from_the_learned_potentials": {"cell_angstrom": [10.5, 10.5, 29.0], "elements": "O O O O Si O O Si O Si O Si O O O O O Si Si O O Si Si Si O Si O O O Si O O O Si Si O O O Si O Si O O Si O Si O O Si O O O O O Si O O O O O O Si O Si Si O O O Si O O Si O O Hf O O O O O Hf O Hf Hf O O O Hf Hf O Hf Hf O O Hf Hf O O O O O O O O O Hf O O Hf Hf O O O O O O O Hf O O O Hf Hf Hf O Hf Hf O O O Hf O O O Hf O O O Hf O Hf O Hf O Y O O O O Y O O O Y Y O Y Y O O Sr O Sr", "tags": "1110101011001110101010100111111101010000011100000000000110011100111100011122121222121121222221111111221212212122121121211121112222122112211121221111111111111111111", "positions_angstrom": [[5.148, 5.06, 13.728], [7.68, 8.128, 9.73], [10.182, 2.245, 12.032], [5.884, 2.443, 5.48], [1.059, 1.533, 11.469], [0.564, 1.267, 5.395], [8.326, 4.005, 11.656], [8.22, 1.629, 8.28], [8.876, 5.898, 9.048], [4.029, 5.186, 10.489], [4.979, 0.571, 7.246], [3.121, 4.092, 7.663], [7.184, 7.156, 12.203], [0.438, 8.579, 9.981], [1.084, 7.98, 12.611], [8.508, 2.124, 5.241], [6.425, 9.59, 11.532], [9.2, 8.319, 5.857], [1.441, 7.836, 8.948], [8.0, 7.351, 5.251], [5.794, 0.948, 9.849], [5.835, 0.018, 8.499], [7.567, 8.431, 11.358], [1.862, 1.843, 8.757], [3.276, 1.653, 5.611], [4.415, 7.702, 9.059], [8.563, 2.093, 9.779], [3.24, 4.853, 9.116], [10.121, 6.44, 11.299], [3.869, 6.009, 13.443], [10.418, 4.089, 10.197], [1.0, 6.259, 9.05], [7.012, 6.582, 7.528], [10.225, 5.657, 9.862], [3.934, 6.487, 6.15], [2.93, 8.098, 9.649], [9.583, 1.3, 7.477], [5.411, 6.386, 5.456], [4.66, 1.943, 6.43], [0.157, 7.94, 5.208], [6.974, 6.236, 5.927], [1.489, 0.098, 11.862], [3.252, 1.82, 9.644], [9.279, 3.048, 10.859], [1.915, 0.639, 7.666], [9.534, 1.0, 5.874], [1.792, 3.168, 7.795], [2.84, 7.321, 5.291], [8.152, 7.243, 8.489], [7.395, 0.229, 8.092], [2.162, 9.77, 5.405], [4.149, 7.168, 7.592], [7.429, 4.682, 5.609], [3.195, 5.057, 6.375], [1.643, 8.293, 5.788], [4.634, 3.714, 10.964], [4.959, 6.492, 10.058], [9.048, 9.944, 5.606], [7.467, 2.858, 7.522], [9.086, 8.9, 11.8], [2.627, 5.601, 14.429], [6.135, 0.696, 11.444], [4.41, 3.12, 7.519], [1.981, 0.748, 6.02], [3.746, 2.326, 11.107], [0.734, 1.632, 9.86], [5.316, 9.031, 8.9], [2.295, 2.63, 11.864], [7.337, 3.072, 5.914], [9.196, 7.953, 7.46], [1.437, 8.235, 7.385], [10.46, 8.085, 11.493], [2.315, 3.868, 17.638], [0.439, 8.626, 20.135], [2.197, 0.6, 23.364], [0.444, 6.998, 23.788], [6.343, 6.127, 19.332], [2.2, 9.846, 21.78], [5.901, 10.002, 14.557], [5.698, 9.854, 21.776], [9.196, 0.601, 23.362], [5.697, 7.326, 21.977], [7.542, 7.265, 18.271], [5.697, 0.603, 23.36], [2.986, 10.239, 14.326], [5.997, 8.653, 17.866], [5.697, 2.076, 21.97], [4.663, 0.969, 14.752], [7.448, 8.44, 22.26], [7.448, 4.558, 23.733], [5.697, 5.853, 23.365], [0.448, 3.186, 22.262], [3.948, 4.557, 23.737], [0.524, 3.454, 20.097], [9.133, 9.834, 19.682], [1.104, 2.538, 16.376], [1.573, 9.148, 17.961], [3.001, 2.119, 15.694], [0.321, 3.852, 15.128], [0.498, 6.602, 16.465], [0.447, 4.556, 23.733], [9.198, 7.322, 21.967], [0.151, 0.765, 19.771], [7.45, 7.0, 23.787], [4.264, 0.077, 16.6], [7.448, 3.19, 22.259], [2.197, 7.319, 21.974], [7.396, 8.71, 20.125], [3.946, 8.438, 22.264], [9.336, 2.444, 19.357], [7.447, 9.808, 23.735], [0.446, 9.805, 23.731], [7.597, 3.342, 20.106], [2.197, 2.069, 21.972], [0.552, 0.747, 15.716], [3.865, 8.555, 20.143], [3.945, 6.999, 23.792], [5.404, 9.545, 19.605], [9.198, 2.072, 21.972], [7.402, 6.301, 16.555], [4.089, 0.553, 19.432], [5.92, 4.314, 19.647], [3.946, 3.189, 22.262], [0.32, 7.448, 18.34], [8.098, 0.884, 19.115], [2.569, 6.238, 16.415], [2.197, 5.849, 23.365], [5.696, 4.604, 21.778], [3.946, 1.749, 23.788], [3.948, 9.807, 23.737], [1.998, 10.274, 19.556], [7.446, 1.75, 23.786], [9.195, 9.849, 21.777], [5.917, 2.41, 15.229], [2.193, 10.202, 16.259], [9.198, 4.599, 21.776], [0.447, 1.747, 23.791], [3.927, 3.614, 19.996], [2.131, 4.492, 19.548], [2.838, 8.154, 16.045], [9.197, 5.852, 23.359], [9.313, 6.111, 18.524], [0.448, 8.435, 22.259], [2.199, 4.598, 21.781], [4.007, 2.087, 17.79], [3.249, 5.648, 11.869], [2.016, 1.12, 17.95], [7.146, 1.546, 12.268], [7.95, 4.421, 14.727], [5.054, 8.416, 15.82], [4.544, 1.163, 12.011], [9.771, 3.071, 17.533], [5.672, 3.567, 17.84], [2.876, 9.116, 12.589], [7.153, 5.194, 12.866], [9.151, 8.671, 18.047], [5.965, 4.57, 15.892], [9.371, 5.074, 16.419], [4.23, 7.564, 13.523], [4.536, 6.161, 16.414], [8.198, 1.876, 14.308], [2.02, 6.281, 18.677], [0.92, 4.712, 12.972]]}, "structure_after_r2SCAN": {"cell_angstrom": [10.5, 10.5, 29.0], "elements": "O O O O Si O O Si O Si O Si O O O O O Si Si O O Si Si Si O Si O O O Si O O O Si Si O O O Si O Si O O Si O Si O O Si O O O O O Si O O O O O O Si O Si Si O O O Si O O Si O O Hf O O O O O Hf O Hf Hf O O O Hf Hf O Hf Hf O O Hf Hf O O O O O O O O O Hf O O Hf Hf O O O O O O O Hf O O O Hf Hf Hf O Hf Hf O O O Hf O O O Hf O O O Hf O Hf O Hf O Y O O O O Y O O O Y Y O Y Y O O Sr O Sr", "tags": "1110101011001110101010100111111101010000011100000000000110011100111100011122121222121121222221111111221212212122121121211121112222122112211121221111111111111111111", "positions_angstrom": [[4.866, 5.185, 13.563], [7.652, 8.106, 9.732], [10.109, 2.358, 11.976], [5.884, 2.443, 5.48], [0.944, 1.583, 11.439], [0.564, 1.267, 5.395], [8.278, 4.173, 11.447], [8.22, 1.629, 8.28], [8.888, 5.882, 8.96], [3.93, 5.24, 10.469], [4.979, 0.571, 7.246], [3.121, 4.092, 7.663], [7.075, 7.121, 12.175], [0.383, 8.61, 9.934], [1.037, 7.994, 12.533], [8.508, 2.124, 5.241], [6.442, 9.643, 11.555], [9.2, 8.319, 5.857], [1.414, 7.858, 8.945], [8.0, 7.351, 5.251], [5.778, 0.941, 9.857], [5.835, 0.018, 8.499], [7.507, 8.408, 11.37], [1.862, 1.843, 8.757], [3.276, 1.653, 5.611], [4.39, 7.723, 9.056], [8.534, 2.081, 9.778], [3.214, 4.872, 9.083], [10.06, 6.474, 11.214], [3.606, 6.153, 13.31], [10.422, 4.101, 10.116], [1.011, 6.28, 9.034], [7.012, 6.582, 7.528], [10.216, 5.666, 9.805], [3.934, 6.487, 6.15], [2.906, 8.159, 9.632], [9.583, 1.3, 7.477], [5.411, 6.386, 5.456], [4.66, 1.943, 6.43], [0.157, 7.94, 5.208], [6.974, 6.236, 5.927], [1.24, 0.115, 11.803], [3.248, 1.838, 9.631], [9.229, 3.123, 10.792], [1.915, 0.639, 7.666], [9.534, 1.0, 5.874], [1.792, 3.168, 7.795], [2.84, 7.321, 5.291], [8.152, 7.243, 8.489], [7.395, 0.229, 8.092], [2.162, 9.77, 5.405], [4.149, 7.168, 7.592], [7.429, 4.682, 5.609], [3.195, 5.057, 6.375], [1.643, 8.293, 5.788], [4.55, 3.783, 10.989], [4.907, 6.514, 10.058], [9.048, 9.944, 5.606], [7.467, 2.858, 7.522], [9.021, 8.88, 11.798], [2.347, 5.769, 14.259], [6.1, 0.74, 11.472], [4.41, 3.12, 7.519], [1.981, 0.748, 6.02], [3.679, 2.379, 11.095], [0.703, 1.661, 9.816], [5.306, 9.037, 8.896], [2.224, 2.63, 11.837], [7.337, 3.072, 5.914], [9.196, 7.953, 7.46], [1.437, 8.235, 7.385], [10.395, 8.103, 11.444], [1.942, 4.212, 17.308], [0.006, 8.974, 19.833], [1.751, 0.986, 23.063], [-0.002, 7.385, 23.487], [5.918, 6.475, 19.033], [1.754, 10.233, 21.479], [5.671, 10.374, 14.444], [5.252, 10.24, 21.475], [8.75, 0.988, 23.061], [5.251, 7.713, 21.676], [7.143, 7.591, 17.982], [5.251, 0.99, 23.06], [2.733, 10.345, 14.092], [5.603, 8.971, 17.578], [5.251, 2.463, 21.67], [4.262, 1.208, 14.522], [7.002, 8.827, 21.959], [7.002, 4.945, 23.432], [5.25, 6.24, 23.064], [0.002, 3.573, 21.961], [3.502, 4.944, 23.436], [0.089, 3.796, 19.795], [8.714, 10.173, 19.37], [0.671, 2.79, 16.173], [1.161, 9.483, 17.682], [2.494, 2.254, 15.365], [-0.026, 4.17, 14.958], [0.122, 6.898, 16.21], [0.001, 4.943, 23.432], [8.752, 7.708, 21.666], [-0.278, 1.106, 19.481], [7.004, 7.387, 23.486], [3.827, 0.324, 16.363], [7.002, 3.577, 21.958], [1.751, 7.706, 21.673], [6.976, 9.064, 19.82], [3.5, 8.825, 21.963], [8.894, 2.762, 19.113], [7.001, 10.195, 23.434], [-0.0, 10.192, 23.43], [7.15, 3.678, 19.812], [1.751, 2.456, 21.671], [0.063, 0.999, 15.492], [3.401, 8.954, 19.824], [3.499, 7.386, 23.491], [4.985, 9.887, 19.305], [8.752, 2.459, 21.671], [7.042, 6.611, 16.265], [3.718, 0.918, 19.118], [5.48, 4.676, 19.392], [3.5, 3.576, 21.961], [-0.087, 7.776, 18.056], [7.683, 1.211, 18.744], [2.179, 6.473, 16.223], [1.75, 6.236, 23.064], [5.25, 4.991, 21.477], [3.5, 2.136, 23.487], [3.502, 10.194, 23.436], [1.6, 10.608, 19.271], [7.0, 2.137, 23.484], [8.748, 10.236, 21.476], [5.363, 2.665, 15.229], [1.771, 10.473, 15.962], [8.752, 4.985, 21.475], [0.001, 2.134, 23.49], [3.493, 3.967, 19.728], [1.707, 4.796, 19.262], [2.424, 8.398, 15.823], [8.751, 6.239, 23.058], [8.911, 6.442, 18.259], [0.002, 8.822, 21.958], [1.753, 4.985, 21.48], [3.645, 2.38, 17.444], [3.034, 5.748, 11.734], [1.612, 1.463, 17.688], [7.01, 1.708, 12.299], [7.562, 4.474, 14.603], [4.628, 8.691, 15.593], [4.462, 1.203, 11.974], [9.339, 3.346, 17.275], [5.24, 3.9, 17.618], [2.751, 9.207, 12.366], [6.884, 5.078, 12.682], [8.743, 8.998, 17.734], [5.612, 4.89, 15.733], [8.995, 5.365, 16.173], [4.024, 7.699, 13.368], [4.157, 6.47, 16.199], [7.669, 1.729, 14.637], [1.603, 6.596, 18.434], [0.698, 4.775, 12.844]]}, "run_times": ["melt and quench of 2 cells with the learned potential PET-MAD, 64 runs (163 atoms): 2,223 to 6,086 s each on 4 vCPUs (AMD EPYC, Intel Xeon).", "r²SCAN relaxation, 128 runs (163 atoms): 107 to 1,267 s each on 16 vCPUs (AMD EPYC, Intel Xeon).", "HSE06 single point, 4 runs (163 atoms): 440 to 743 s each on 16 vCPUs (AMD EPYC)."]}